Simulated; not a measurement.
{"formula": "Nb2Te3S", "space_group": "P3m1", "property": "electric field gradients and quadrupole couplings", "method": {"name": "r²SCAN+rVV10", "program": "dft", "known_error": "In our tests on 74 crystals, none a known magnet or with a U, 83 quadrupole couplings lay typically 10% from the measured ones, but small ones can be far off, and in four salts with nearly degenerate d orbitals Fe's Mössbauer splittings were mostly 1.6 to 3 times too large."}, "notes": ["The gradients are for atoms at rest. Vzz is the tensor's principal value of largest size. A coupling is the size of eQVzz/h, for the isotope's tabulated quadrupole moment Q (Stone, IAEA, INDC(NDS)-0833, 2021). A site's number counts its element's sites in the structure's order.", "Spin–orbit coupling is left out, which can move the gradients at and beside Te. In our tests it moved some heavy elements' by next to nothing, and Bi's in Bi₂Se₃ by over half.", "At Te1, Te2, Te3 and S, a coarser mesh of k-points may change the gradient by up to a quarter, or by 0.04 × 10²¹ V/m² where it is small.", "The gradients are those of the magnetic state, whose order, uneven filling of the orbitals or slight distortion can give a site a gradient or an asymmetry that the structure's symmetry forbids. Where it makes a site's atoms differ, the largest is given. An NQR line leaves out the hyperfine field of that order, which would split it.", "The remaining notes are on the crystal's structure and ground state.", "r²SCAN+rVV10 can give a metal moments that are too large, or that the real one lacks, and can choose the wrong order."], "caution": "The crystal's structure or ground state is in some doubt; see the notes after the results.", "structure": {"cell": {"a": 3.606, "c": 13.649}, "sites": [["Nb", "1a", 0, 0, 0], ["Nb", "1a", 0, 0, 0.462], ["Te", "1b", "1/3", "2/3", 0.136], ["Te", "1b", "1/3", "2/3", 0.8635], ["Te", "1c", "2/3", "1/3", 0.6026], ["S", "1c", "2/3", "1/3", 0.3607]], "relaxed_in": "r²SCAN+rVV10", "starting_structure": "a calculated one from the Open Quantum Materials Database"}, "values": {"sites": {"Nb1": {"Vzz_1e21_V_per_m2": -7.92, "asymmetry": 0.0, "Vzz_axis": "along c", "isotope": "93Nb", "quadrupole_coupling_size_MHz": 61.3, "highest_NQR_line_MHz": 10.2}, "Nb2": {"Vzz_1e21_V_per_m2": -5.1, "asymmetry": 0.0, "Vzz_axis": "along c", "isotope": "93Nb", "quadrupole_coupling_size_MHz": 39.4, "highest_NQR_line_MHz": 6.57}, "Te1": {"Vzz_1e21_V_per_m2": -12.3, "asymmetry": 0.0}, "Te2": {"Vzz_1e21_V_per_m2": -13.4, "asymmetry": 0.0}, "Te3": {"Vzz_1e21_V_per_m2": -19.8, "asymmetry": 0.0}, "S": {"Vzz_1e21_V_per_m2": -1.64, "asymmetry": 0.0, "isotope": "33S", "quadrupole_coupling_size_MHz": 2.75, "highest_NQR_line_MHz": 1.37}}}, "ground_state": {"method": "r²SCAN+rVV10", "program": "dft", "energy_above_hull_meV_per_atom": 61, "magnetic_order": "ferromagnetic", "kind_of_order_is_decided_in_this_method": false}, "notes_on_the_results": {"notes": ["By Löwdin's projections, Nb1's d orbitals hold 4.32 electrons, and dxy + dx²−y² − (dxz + dyz)/2 − dz² is −0.10, with z along the axis of Vzz; Nb2's d orbitals hold 4.12 electrons, and dxy + dx²−y² − (dxz + dyz)/2 − dz² is −0.03, with z along the axis of Vzz. These counts move charge from anions to cations, so they compare only between sites with like neighbours, and to about 0.03 electron. A positive imbalance makes Vzz more positive, but uneven p orbitals, which aren't counted, often outweigh it.", "The remaining notes are on the crystal's structure and ground state.", "The magnetic order is undecided, since the lowest states are too close to rank with confidence."]}, "run_times": {"this_property": ["r²SCAN+rVV10 single point with electric field gradients, 2 runs (6 atoms, spin-polarised): 58 s (1,500 k-points) and 76 s (3,042 k-points) on 16 vCPUs (AMD EPYC).", "r²SCAN+rVV10 single point (6 atoms, 768 k-points, spin-polarised): 47 s on 16 vCPUs (AMD EPYC).", "Together these used 48 vCPU-minutes."]}}